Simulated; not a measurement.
{"formula": "Ni(SCN)2", "space_group": "C2/m", "property": "lattice thermal conductivity", "of": {"temperature_K": 300}, "method": {"name": "the phonons' Boltzmann equation with three-phonon, four-phonon and isotope scattering but none by spins, and wave-like tunnelling between branches, on forces from r²SCAN+rVV10", "program": "The DFT code, and phono3py 4.13, with our own scripts for the force constants, the four-phonon rates and the isotopes' scattering", "known_error": "In our test of r²SCAN+rVV10 near 300 K on 14 crystals of layers or chains, and none of molecules, it was typically a factor of 1.4 from the measured value, and mostly too high. None of those was a metal or a magnet, or held hydrogen. Our first tests had four-phonon rates from the quartic constants alone. With this record's method, on r²SCAN's or r²SCAN+rVV10's forces from the DFT code, 68 crystals' conductivities near 300 K lay a median of 12% above their measured values, and missed them by a factor of 1.3 on average. Most of those have no molecular ion."}, "notes": ["The conductivity is a mean over directions, for the perfect lattice as it is at 0 K, whether or not that survives to this temperature.", "The force constants were fitted to the forces in 100 randomly displaced supercells, with Born charges found by perturbation theory with PBEsol+U, on the crystal as relaxed in that, with a U of 6.2 eV on Ni.", "Across weak bonds the value is the least sure: in three layered crystals, other random supercells moved it by 11 to 24%, and the ratio of the best direction to the worst by up to 37%.", "The forces are those of the antiferromagnetic state that was calculated, at 0 K. Heat that the spins carry is left out, and so is their scattering of phonons. That scattering would lower the lattice's part, above all where the spins are disordered. In our test at 300 K, MnF₂, MnO and MnTe, and NiO and Fe₂O₃ with a U, came out at 0.7 to 1.4 times their measured conductivities, but Cr₂O₃ at 3.4 times.", "The strongest bonds set the cubic forces' share, which says little of a loosely held atom.", "The carriers' medians are weighted by the heat that each mode carries, and that of the free path needn't be the product of the other two. These medians follow whichever modes still carry the heat, so more scattering can raise them.", "The carriers' speed along a direction is only its part that way, and the figures that name no direction are of the mean.", "Branches are counted from the lowest at each wavevector.", "The phonons' mesh has 1,530 wavevectors, and a listed mode's share of the heat is that of all its equivalent wavevectors together. The modes nearest Γ also stand for the longer waves that the mesh misses, so their shares, and those of the lowest frequencies, depend on the mesh.", "Tunnelling between branches is in the conductivity, and is left out of the shares of the heat and of the medians.", "The grains' walls are taken to scatter every phonon. The values by axis within one grain include tunnelling.", "The heat capacity and the diffusivity too are the vibrations' alone.", "Wavevectors q are in the reciprocal axes of the conventional cell.", "The remaining notes are on the crystal's structure and ground state.", "Without a U, the gap in r²SCAN+rVV10 of a compound with moments on an open d shell can be several times too narrow.", "r²SCAN+rVV10 can choose the wrong magnetic order, or give one to a crystal that really has none."], "structure": {"cell": {"a": 10.399, "b": 3.607, "c": 6.087, "beta": 106.73}, "sites": [["Ni", "2a", 0, 0, 0], ["C", "4i", 0.2347, 0, 0.7869], ["N", "4i", 0.1327, 0, 0.8304], ["S", "4i", 0.3812, 0, 0.7349]], "relaxed_in": "r²SCAN+rVV10", "starting_structure": "a measured one from the Crystallography Open Database"}, "values": {"conductivity_W_per_m_K": 8.0, "conductivity_by_axis_W_per_m_K": {"a": 15, "b": 7.8, "c": 2.5}, "principal_conductivities_W_per_m_K": [1.4, 7.8, 15], "isotopically_pure_conductivity_W_per_m_K": 8.1, "conductivity_in_100_nm_grains_W_per_m_K": 5.5, "conductivity_by_axis_within_one_100_nm_grain_W_per_m_K": {"a": 9.7, "b": 5.9, "c": 1.6}, "frequency_below_which_heat_is_carried_in_100_nm_grains_cm-1": {"50%": 80, "90%": 167}, "percent_of_heat_by_the_lowest_three_branches_in_100_nm_grains": 88, "lattice_thermal_diffusivity_mm2_per_s": 4.1, "isochoric_heat_capacity_MJ_per_m3_K": 1.95, "heat_carriers": {"median_free_path_nm": 35, "median_speed_km_per_s": 3.1, "median_lifetime_ps": 8.6, "percent_of_heat_capacity_that_carries_half_the_heat": 1.9}, "heat_carriers_along_the_best_direction": {"median_speed_km_per_s": 4.6, "median_lifetime_ps": 8.4, "percent_of_heat_capacity_that_carries_half_the_heat": 0.77}, "heat_carriers_along_the_worst_direction": {"median_speed_km_per_s": 1.4, "median_lifetime_ps": 19, "percent_of_heat_capacity_that_carries_half_the_heat": 0.27}, "frequency_below_which_heat_is_carried_cm-1": {"50%": 66, "90%": 140}, "percent_of_heat_by_frequency_cm-1": {"0 to 40": 15, "40 to 60": 29, "60 to 80": 16, "80 to 100": 9, "100 to 120": 15, "120 to 140": 5, "140 to 160": 3, "160 to 180": 3, "180 to 200": 1, "over 200": 4}, "percent_of_heat_by_branch": {"1": 20, "2": 25, "3": 46, "4": 2, "5": 2, "6": 1, "7 to 21": 5}, "modes_that_carry_the_most_heat": [{"branch": 3, "at": "q = (1/5, 0, 0)", "equivalent_wavevectors": 2, "frequency_cm-1": 52, "speed_km_per_s": 7.9, "lifetime_ps": 27, "percent_of_heat": 2.2}, {"branch": 3, "at": "q = (1/5, 1/17, −1/9)", "equivalent_wavevectors": 4, "frequency_cm-1": 55, "speed_km_per_s": 7.3, "lifetime_ps": 18, "percent_of_heat": 2.0}, {"branch": 3, "at": "q = (1/5, 1/17, 0)", "equivalent_wavevectors": 4, "frequency_cm-1": 55, "speed_km_per_s": 7.3, "lifetime_ps": 18, "percent_of_heat": 2.0}, {"branch": 3, "at": "q = (1/5, 0, −1/9)", "equivalent_wavevectors": 2, "frequency_cm-1": 52, "speed_km_per_s": 7.8, "lifetime_ps": 25, "percent_of_heat": 1.9}, {"branch": 3, "at": "q = (1/5, 1/17, −2/9)", "equivalent_wavevectors": 4, "frequency_cm-1": 56, "speed_km_per_s": 7.0, "lifetime_ps": 17, "percent_of_heat": 1.4}, {"branch": 3, "at": "q = (1/5, 1/17, 1/9)", "equivalent_wavevectors": 4, "frequency_cm-1": 56, "speed_km_per_s": 6.9, "lifetime_ps": 16, "percent_of_heat": 1.3}, {"branch": 3, "at": "q = (0, 1/17, 0)", "equivalent_wavevectors": 2, "frequency_cm-1": 25, "speed_km_per_s": 4.5, "lifetime_ps": 62, "percent_of_heat": 1.3}, {"branch": 3, "at": "q = (1/5, 0, 1/9)", "equivalent_wavevectors": 2, "frequency_cm-1": 53, "speed_km_per_s": 7.7, "lifetime_ps": 22, "percent_of_heat": 1.2}], "heat_capacity_weighted_anharmonic_linewidth_percent_of_frequency": 1.0, "cubic_forces_at_classical_thermal_displacements_percent_of_harmonic": 16, "four_phonon_percent_of_heat_carrying_phonons_scattering": 12, "tunnelling_percent_of_conductivity": 1}, "ground_state": {"method": "r²SCAN+rVV10", "program": "dft", "energy_above_hull_meV_per_atom": 313, "magnetic_order": "antiferromagnetic"}, "notes_on_the_results": {"notes": ["The isotopes' scattering is by Tamura's formula, with each atom's density of modes from our own sum over 47,619 wavevectors, in place of phono3py's widths.", "The four-phonon rates are our own sum of the golden rule. Beside the quartic constants, their amplitude has the cubic ones in second order, which cancel much of the quartic term where stiff bonds swing.", "Resonances, which the three-phonon rates already count, are subtracted from the four-phonon ones, and a rate that then falls below zero is set to zero.", "The direction of the lowest principal value lies along the normal to a and b.", "The conductivity would be 16% higher without four-phonon scattering, and 4% lower in the relaxation-time approximation.", "Our own correction for the longest sound waves, which phono3py's mesh samples poorly, gives 8% of the conductivity.", "By the fitted force constants, the lowest optical mode at Γ is 154 cm⁻¹, moving the atoms mostly along b, with 89% of its kinetic energy on S and 10% on C; and the lowest mode of the waves that double the cell, at q = (0, 0, 1/2), is 25 cm⁻¹, moving the atoms mostly along a, with 36% of its kinetic energy on S, 34% on Ni, 16% on N and 14% on C. Under 40 cm⁻¹ the fit can be off by tens of cm⁻¹, and can hide a weak instability. A mode can be low because its atoms are heavy, so these shares needn't show which atom is held most loosely.", "A separate calculation of its harmonic spectrum, by frozen waves, found no imaginary mode at its own wavevectors."]}, "run_times": {"this_property": ["Drawing of randomly displaced supercells: 1 s on 4 vCPUs (AMD EPYC).", "r²SCAN+rVV10 single point, 104 runs (spin-polarised): from 8 s (42 atoms, 10 k-points) to 53 s (70 atoms, 18 k-points) on 16 vCPUs, summing to 40 min.", "PBEsol+U single point (14 atoms, 54 k-points, spin-polarised): 12 s on 4 vCPUs (AMD EPYC).", "PBEsol+U relaxation, 3 runs (14 atoms, spin-polarised): from 9 s (54 k-points, 2 steps) to 14 s (54 k-points, 10 steps) on 16 vCPUs (AMD EPYC), summing to 35 s.", "PBEsol+U single point with band energies, 3 runs (14 atoms, 180 k-points, spin-polarised): from 11 s (bands at 42 k-points) to 16 s (bands at 104 k-points) on 16 vCPUs (AMD EPYC), summing to 40 s.", "PBEsol+U DFPT permittivity and Born charges with their ground state (14 atoms, 80 k-points, further k-points of its own for the field's response, spin-polarised): 25 s on 16 vCPUs (AMD EPYC).", "phono3py and our own script, phonon Boltzmann transport with three-phonon scattering and randomly sampled four-phonon processes, after a fit of force constants to given forces (7 atoms, 1,530 three-phonon q-points): 19 min on 16 vCPUs (AMD EPYC).", "Together these used 16 vCPU-hours."]}}